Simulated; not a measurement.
{"formula": "Y4GaSi3", "space_group": "Pmm2", "property": "plasma frequency and Fermi velocity", "method": {"name": "r²SCAN", "program": "The DFT code and BoltzTraP2 26.3.1", "known_error": "In our tests on 28 metals, its plasma frequencies missed the measured ones by 13% in the median and were mostly too high, most of all in the magnets Fe and FeSn, at 1.7 and 2.6 times the measured."}, "notes": ["BoltzTraP2 interpolated the bands from 504 irreducible k-points. The sums over the Fermi surface are at 300 K, without spin–orbit coupling. The plasma frequency is Drude's, unscreened. All electrons are taken to have one mean free path λ, which isn't calculated. Correlations that make electrons heavier are left out.", "These are the figures of the magnetic order that is given, and can change much with that order."], "caution": "The crystal's structure or ground state is in some doubt; see the notes after the results.", "structure": {"cell": {"a": 3.892, "b": 4.291, "c": 10.659}, "sites": [["Y", "1a", 0, 0, 0], ["Y", "1b", 0, 0.5, 0.4951], ["Y", "1c", 0.5, 0, 0.2781], ["Y", "1d", 0.5, 0.5, 0.7798], ["Ga", "1a", 0, 0, 0.7125], ["Si", "1b", 0, 0.5, 0.2139], ["Si", "1c", 0.5, 0, 0.5617], ["Si", "1d", 0.5, 0.5, 0.0648]], "relaxed_in": "r²SCAN", "starting_structure": "a calculated one from the Alexandria database"}, "values": {"plasma_frequency_eV": 3.29, "rms_fermi_velocity_1e5_m_per_s": 4.34, "resistivity_times_mean_free_path_1e-16_ohm_m2": 21.0, "lowest_plasma_frequency_eV": 1.74, "highest_plasma_frequency_eV": 4.88, "resistivity_times_mean_free_path_along_best_axis_1e-16_ohm_m2": 9.62, "resistivity_times_mean_free_path_along_worst_axis_1e-16_ohm_m2": 78.1, "spin_polarisation_of_current_percent": 3}, "ground_state": {"method": "r²SCAN", "program": "dft", "energy_above_hull_meV_per_atom": 4, "magnetic_order": "ferrimagnetic", "kind_of_order_is_decided_in_this_method": false}, "notes_on_the_results": {"notes": ["The plasma frequency is 4.88 eV along a, 2.36 along c and 1.74 along b, with a root mean square of 3.29.", "The resistivity times λ is 9.62 × 10⁻¹⁶ Ω m² along a, 38.0 along c and 78.1 along b, with a harmonic mean of 21.0.", "The mean plasma frequency is 2.36 eV for the majority spin and 2.29 eV for the minority spin, which add in squares. In these sums the two spins have 0.26 and 0.23 states per eV and atom, with root-mean-square velocities of 4.30 and 4.38 × 10⁵ m/s. With one relaxation time, the current's spin polarisation is 3%, in favour of the majority spin.", "The remaining notes are on the crystal's structure and ground state.", "The magnetic order is undecided, since the lowest states are too close to rank with confidence. DFT often gives a metal weak moments that the real one lacks, so this one's may not be real."]}, "run_times": {"this_property": ["r²SCAN single point with band energies, 5 runs (8 atoms, 528 k-points, spin-polarised): from 33 s (bands at 320 k-points) to 49 s (bands at 504 k-points) on 16 vCPUs (AMD EPYC), summing to 3.7 min.", "BoltzTraP2, band interpolation and Boltzmann transport, 3 runs (8 atoms, 10 bands): from 4 s (90 irreducible k-points) to 5 s (504 irreducible k-points) on 4 vCPUs (AMD EPYC), summing to 13 s.", "Together these used 60 vCPU-minutes."]}}